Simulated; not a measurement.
{"formula": "WO3N2H4", "space_group": "P3_221", "property": "infrared spectrum", "method": {"name": "r²SCAN+U+rVV10 (U = 3 eV on W), from the harmonic vibrations at Γ and the Born charges, with the response to a field in r²SCAN+U (U = 3 eV on W)", "program": "dft", "known_error": "In our tests of r²SCAN on 200 measured infrared and Raman lines of 41 crystals, half of the frequencies were within 1.6% and nine in ten within 7%, soft ones worst, but no intensity was compared with a measurement."}, "notes": ["By symmetry, the optical modes are 14A1, seen in Raman spectra alone; 15A2, seen in infrared spectra alone; and 29E, seen in both Raman and infrared spectra.", "Only a few kinds of bond are examined in naming a mode's motion, so it may also stretch others.", "The lines are at their harmonic, transverse frequencies, and a negative one is imaginary. Stability away from Γ wasn't calculated. Intensities are areas, averaged over directions and for a mole of the formula as it's written. A relative one has the largest as 100, and is null where symmetry forbids the line. Brackets give the direction of the field that is absorbed. Only the main shares of the kinetic energy are given.", "Harmonic stretches of bonds to H lie several per cent above the real ones.", "The values leave out spin–orbit coupling.", "The remaining notes are on the crystal's structure and ground state.", "In our tests on oxides, the gap in r²SCAN with a U missed measured ones by 0.5 eV on average, and was about as often too wide as too narrow.", "With spin–orbit coupling a gap in r²SCAN+U+rVV10 is usually too narrow, so it needn't be nearer the real one than the gap without."], "caution": "Some of these results are doubtful; see the notes after them.", "structure": {"cell": {"a": 5.749, "c": 9.195}, "sites": [["W", "3a", 0.1915, 0, "2/3"], ["O", "3b", 0.7995, 0, "1/6"], ["O", "6c", 0.2378, 0.4936, 0.2527], ["N", "6c", 0.006, 0.2567, 0.7547], ["H", "6c", 0.1242, 0.4512, 0.7199], ["H", "6c", 0.184, 0.3883, 0.9457]], "relaxed_in": "r²SCAN+U+rVV10 (U = 3 eV on W)", "starting_structure": "a measured one from the Crystallography Open Database"}, "values": {"infrared_active_lines": 44, "strongest_line_cm-1": 812, "its_intensity_km_per_mol": 1424, "total_intensity_km_per_mol": 7148, "highest_polar_longitudinal_frequency_cm-1": 3397, "lines": [{"frequency_cm-1": -8, "symmetry": "A2 (∥ c)", "relative_intensity": 2, "raman_active": false, "kinetic_energy": "N 36%, O 34%, W 21%"}, {"frequency_cm-1": 74, "symmetry": "E (⊥ c)", "relative_intensity": 0, "raman_active": true, "kinetic_energy": "W 66%, O 25%"}, {"frequency_cm-1": 96, "symmetry": "A2 (∥ c)", "relative_intensity": 2, "raman_active": false, "kinetic_energy": "W 52%, O 38%"}, {"frequency_cm-1": 110, "symmetry": "E (⊥ c)", "relative_intensity": 1, "raman_active": true, "kinetic_energy": "O 59%, N 22%"}, {"frequency_cm-1": 114, "symmetry": "A1", "relative_intensity": null, "raman_active": true, "kinetic_energy": "W 65%, O 17%"}, {"frequency_cm-1": 178, "symmetry": "E (⊥ c)", "relative_intensity": 0, "raman_active": true, "kinetic_energy": "O 52%, W 45%"}, {"frequency_cm-1": 180, "symmetry": "A2 (∥ c)", "relative_intensity": 6, "raman_active": false, "kinetic_energy": "O 48%, N 30%"}, {"frequency_cm-1": 184, "symmetry": "E (⊥ c)", "relative_intensity": 1, "raman_active": true, "kinetic_energy": "N 52%, O 28%", "motion": "shifts N₂H₄ groups"}, {"frequency_cm-1": 203, "symmetry": "A2 (∥ c)", "relative_intensity": 4, "raman_active": false, "kinetic_energy": "O 63%, W 19%"}, {"frequency_cm-1": 208, "symmetry": "A1", "relative_intensity": null, "raman_active": true, "kinetic_energy": "O 100%"}, {"frequency_cm-1": 212, "symmetry": "E (⊥ c)", "relative_intensity": 3, "raman_active": true, "kinetic_energy": "O 65%"}, {"frequency_cm-1": 243, "symmetry": "A2 (∥ c)", "relative_intensity": 16, "raman_active": false, "kinetic_energy": "N 47%, O 28%"}, {"frequency_cm-1": 250, "symmetry": "E (⊥ c)", "relative_intensity": 0, "raman_active": true, "kinetic_energy": "N 38%, O 23%, H 22%"}, {"frequency_cm-1": 256, "symmetry": "A1", "relative_intensity": null, "raman_active": true, "kinetic_energy": "N 53%, H 27%"}, {"frequency_cm-1": 277, "symmetry": "E (⊥ c)", "relative_intensity": 0, "raman_active": true, "kinetic_energy": "N 42%, O 34%"}, {"frequency_cm-1": 294, "symmetry": "E (⊥ c)", "relative_intensity": 2, "raman_active": true, "kinetic_energy": "O 43%, N 39%"}, {"frequency_cm-1": 345, "symmetry": "A1", "relative_intensity": null, "raman_active": true, "kinetic_energy": "O 84%"}, {"frequency_cm-1": 351, "symmetry": "E (⊥ c)", "relative_intensity": 2, "raman_active": true, "kinetic_energy": "O 85%"}, {"frequency_cm-1": 364, "symmetry": "E (⊥ c)", "relative_intensity": 3, "raman_active": true, "kinetic_energy": "O 67%, N 22%"}, {"frequency_cm-1": 366, "symmetry": "A2 (∥ c)", "relative_intensity": 5, "raman_active": false, "kinetic_energy": "O 66%, N 24%"}, {"frequency_cm-1": 375, "symmetry": "A1", "relative_intensity": null, "raman_active": true, "kinetic_energy": "N 48%, O 31%"}, {"frequency_cm-1": 381, "symmetry": "E (⊥ c)", "relative_intensity": 3, "raman_active": true, "kinetic_energy": "N 44%, O 37%"}, {"frequency_cm-1": 430, "symmetry": "A2 (∥ c)", "relative_intensity": 0, "raman_active": false, "kinetic_energy": "N 53%, H 29%, O 18%", "motion": "turns N₂H₄ groups"}, {"frequency_cm-1": 449, "symmetry": "A1", "relative_intensity": null, "raman_active": true, "kinetic_energy": "O 67%, N 26%"}, {"frequency_cm-1": 449, "symmetry": "E (⊥ c)", "relative_intensity": 3, "raman_active": true, "kinetic_energy": "N 43%, O 37%, H 15%"}, {"frequency_cm-1": 464, "symmetry": "E (⊥ c)", "relative_intensity": 2, "raman_active": true, "kinetic_energy": "O 44%, N 32%"}, {"frequency_cm-1": 602, "symmetry": "A2 (∥ c)", "relative_intensity": 54, "raman_active": false, "kinetic_energy": "H 45%, O 41%", "motion": "turns N₂H₄ groups"}, {"frequency_cm-1": 617, "symmetry": "E (⊥ c)", "relative_intensity": 0, "raman_active": true, "kinetic_energy": "H 73%, N 23%", "motion": "bends N₂H₄ groups"}, {"frequency_cm-1": 670, "symmetry": "A2 (∥ c)", "relative_intensity": 48, "raman_active": false, "kinetic_energy": "O 58%, H 24%, N 18%", "motion": "stretches W–O"}, {"frequency_cm-1": 681, "symmetry": "E (⊥ c)", "relative_intensity": 0, "raman_active": true, "kinetic_energy": "H 83%, N 17%", "motion": "turns N₂H₄ groups"}, {"frequency_cm-1": 702, "symmetry": "A1", "relative_intensity": null, "raman_active": true, "kinetic_energy": "H 80%, N 19%", "motion": "bends N₂H₄ groups"}, {"frequency_cm-1": 812, "symmetry": "E (⊥ c)", "relative_intensity": 100, "raman_active": true, "kinetic_energy": "O 93%", "motion": "stretches W–O"}, {"frequency_cm-1": 872, "symmetry": "A2 (∥ c)", "relative_intensity": 14, "raman_active": false, "kinetic_energy": "O 86%", "motion": "stretches W–O"}, {"frequency_cm-1": 885, "symmetry": "E (⊥ c)", "relative_intensity": 18, "raman_active": true, "kinetic_energy": "O 85%", "motion": "stretches W–O"}, {"frequency_cm-1": 930, "symmetry": "A1", "relative_intensity": null, "raman_active": true, "kinetic_energy": "O 94%", "motion": "stretches W–O"}, {"frequency_cm-1": 960, "symmetry": "E (⊥ c)", "relative_intensity": 5, "raman_active": true, "kinetic_energy": "O 96%", "motion": "stretches W–O"}, {"frequency_cm-1": 1020, "symmetry": "A1", "relative_intensity": null, "raman_active": true, "kinetic_energy": "N 96%", "motion": "stretches N–N"}, {"frequency_cm-1": 1022, "symmetry": "E (⊥ c)", "relative_intensity": 2, "raman_active": true, "kinetic_energy": "N 94%", "motion": "stretches N–N"}, {"frequency_cm-1": 1171, "symmetry": "A2 (∥ c)", "relative_intensity": 1, "raman_active": false, "kinetic_energy": "H 96%", "motion": "bends N₂H₄ groups"}, {"frequency_cm-1": 1202, "symmetry": "E (⊥ c)", "relative_intensity": 3, "raman_active": true, "kinetic_energy": "H 96%", "motion": "bends N₂H₄ groups"}, {"frequency_cm-1": 1224, "symmetry": "A1", "relative_intensity": null, "raman_active": true, "kinetic_energy": "H 97%", "motion": "bends N₂H₄ groups"}, {"frequency_cm-1": 1246, "symmetry": "E (⊥ c)", "relative_intensity": 8, "raman_active": true, "kinetic_energy": "H 95%", "motion": "bends N₂H₄ groups"}, {"frequency_cm-1": 1323, "symmetry": "E (⊥ c)", "relative_intensity": 2, "raman_active": true, "kinetic_energy": "H 76%, N 24%", "motion": "bends N₂H₄ groups"}, {"frequency_cm-1": 1329, "symmetry": "A2 (∥ c)", "relative_intensity": 3, "raman_active": false, "kinetic_energy": "H 75%, N 24%", "motion": "bends N₂H₄ groups"}, {"frequency_cm-1": 1434, "symmetry": "E (⊥ c)", "relative_intensity": 9, "raman_active": true, "kinetic_energy": "H 81%, N 19%", "motion": "bends N₂H₄ groups"}, {"frequency_cm-1": 1459, "symmetry": "A1", "relative_intensity": null, "raman_active": true, "kinetic_energy": "H 83%, N 17%", "motion": "bends N₂H₄ groups"}, {"frequency_cm-1": 1629, "symmetry": "E (⊥ c)", "relative_intensity": 5, "raman_active": true, "kinetic_energy": "H 94%", "motion": "bends N₂H₄ groups"}, {"frequency_cm-1": 1630, "symmetry": "A1", "relative_intensity": null, "raman_active": true, "kinetic_energy": "H 94%", "motion": "bends N₂H₄ groups"}, {"frequency_cm-1": 1639, "symmetry": "A2 (∥ c)", "relative_intensity": 5, "raman_active": false, "kinetic_energy": "H 94%", "motion": "bends N₂H₄ groups"}, {"frequency_cm-1": 1662, "symmetry": "E (⊥ c)", "relative_intensity": 5, "raman_active": true, "kinetic_energy": "H 95%", "motion": "bends N₂H₄ groups"}, {"frequency_cm-1": 3309, "symmetry": "A2 (∥ c)", "relative_intensity": 7, "raman_active": false, "kinetic_energy": "H 95%", "motion": "stretches N–H symmetrically"}, {"frequency_cm-1": 3313, "symmetry": "E (⊥ c)", "relative_intensity": 2, "raman_active": true, "kinetic_energy": "H 95%", "motion": "stretches N–H symmetrically"}, {"frequency_cm-1": 3322, "symmetry": "E (⊥ c)", "relative_intensity": 61, "raman_active": true, "kinetic_energy": "H 95%", "motion": "stretches N–H symmetrically"}, {"frequency_cm-1": 3326, "symmetry": "A1", "relative_intensity": null, "raman_active": true, "kinetic_energy": "H 95%", "motion": "stretches N–H symmetrically"}, {"frequency_cm-1": 3364, "symmetry": "A1", "relative_intensity": null, "raman_active": true, "kinetic_energy": "H 92%", "motion": "stretches N–H antisymmetrically"}, {"frequency_cm-1": 3365, "symmetry": "E (⊥ c)", "relative_intensity": 4, "raman_active": true, "kinetic_energy": "H 91%", "motion": "stretches N–H antisymmetrically"}, {"frequency_cm-1": 3377, "symmetry": "E (⊥ c)", "relative_intensity": 90, "raman_active": true, "kinetic_energy": "H 92%", "motion": "stretches N–H antisymmetrically"}, {"frequency_cm-1": 3378, "symmetry": "A2 (∥ c)", "relative_intensity": 0, "raman_active": false, "kinetic_energy": "H 92%", "motion": "stretches N–H antisymmetrically"}]}, "ground_state": {"method": "r²SCAN+U+rVV10", "program": "dft", "energy_above_hull_meV_per_atom": 101, "magnetic_order": "none"}, "notes_on_the_results": {"notes": ["The second strongest line, at 3377 cm⁻¹, is 90% as strong as the strongest, so a small error could make them change places.", "The Born charges, as means over directions and each element's atoms, are 5.51 for W, −1.95 for O, −0.66 for N and 0.41 for H. A line's dipole needn't follow from the mean Born charges, since their principal values run from 4.34 to 7.37 for W, from −5.62 to −0.77 for O, from −1.06 to −0.32 for N and from 0.15 to 0.81 for H.", "The lowest vibration at Γ, at 8i cm⁻¹, is too near zero to tell whether the crystal would distort."]}, "run_times": {"this_property": ["r²SCAN+U+rVV10 finite-difference Γ-point phonons with their ground state (30 atoms, 48 k-points): 4.1 min on 16 vCPUs (Intel Xeon).", "r²SCAN+U DFPT permittivity and Born charges with their ground state (30 atoms, 48 k-points, further k-points of its own for the field's response): 24 s on 16 vCPUs (AMD EPYC).", "Together these used 71 vCPU-minutes."]}}